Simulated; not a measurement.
{"formula": "LaSc4Mg5", "space_group": "P4/mmm", "property": "orbital make-up of the electronic states", "method": {"name": "r²SCAN, with Löwdin's projections of the states", "program": "our DFT code", "known_error": "In our tests on 61 crystals, our DFT code and VASP agreed within 0.05 eV on a centre and 1 point on a share nine times in ten, but another choice of orbitals often changes a share by 10 to 60% of itself, and typically moves a centre by 0.1 eV, or by 0.3 for an early metal's d and 0.7 for a metal's p."}, "notes": ["Our DFT code projects the states on free atoms' orbitals, made orthogonal by Löwdin's method, and our own script averages over energy, so counts and shares are approximate.", "A shell's centre is the mean energy of the middle 80% of its filled states, over all its element's atoms, and its marks are the means around their 10% and 90% points. Its count includes its share of the bonds, so a formally empty shell has one too.", "Energies are from the Fermi level, and states are counted down to −12 eV, or −17 for La 5d and Sc 3d. A shell may have gaps between its marks, so its centre is a mean and needn't be a level. Weight in a distant band can pull a mark far out, and the centre too.", "Densities of states are of both spins, and are converged to about 5%, except beside narrow peaks and in dips. Those at the Fermi level are averaged over about 0.1 eV, so beside a steep edge they take in its tail.", "The rest of the states lies in shells that aren't named, such as most elements' outer s, or in no orbital, as between the atoms. Most metals' empty p shells aren't projected on, so their neighbours' counts and shares take in part of that weight.", "The d shells of La and Sc are wide enough to take in part of the neighbours' states, so their weight in the filled states and at the Fermi level can be too high.", "The f shell of La is empty in the free atom, so its count is mixed in from other states, and its weight in the filled states and at the Fermi level depends much on the projection."], "caution": "The crystal's structure or ground state is in some doubt; see the notes after the results.", "structure": {"cell": {"a": 3.6, "c": 19.179}, "sites": [["La", "1a", 0, 0, 0], ["Sc", "2g", 0, 0, 0.219], ["Sc", "2g", 0, 0, 0.406], ["Mg", "1d", 0.5, 0.5, 0.5], ["Mg", "2h", 0.5, 0.5, 0.1237], ["Mg", "2h", 0.5, 0.5, 0.3118]], "relaxed_in": "r²SCAN", "starting_structure": "a calculated one from the Alexandria database"}, "values": {"filled_shells": {"La 5d": {"electrons_per_atom": 2.8, "centre_eV": -1.08, "lower_mark_eV": -2.7, "upper_mark_eV": -0.2}, "La 4f": {"electrons_per_atom": 0.1, "centre_eV": -0.62, "lower_mark_eV": -1.8, "upper_mark_eV": -0.1}, "Sc 3d": {"electrons_per_atom": 2.1, "centre_eV": -0.88, "lower_mark_eV": -2.5, "upper_mark_eV": -0.1}}, "states_at_the_fermi_level_per_eV_per_atom": 0.91, "mean_states_per_eV_per_atom_in_ranges_from_the_fermi_level": {"−1.5 to 0 eV": 0.86, "−0.3 to 0 eV": 1.13, "0 to 0.3 eV": 0.82, "0 to 1.5 eV": 0.98}, "shares_at_the_fermi_level_percent": {"Sc 3d": 58, "La 5d": 17, "La 4f": 1, "the rest": 24}, "states_at_the_fermi_level_per_eV_per_atom_of_its_element": {"La 5d": 1.58, "La 4f": 0.13, "Sc 3d": 1.32}}, "ground_state": {"method": "r²SCAN", "program": "our DFT code", "energy_above_hull_meV_per_atom": 30, "magnetic_order": "ferrimagnetic", "kind_of_order_is_decided_in_this_method": false}, "notes_on_the_results": {"notes": ["Within 1.5 eV of the Fermi level the density of states, per eV and atom and averaged over about 0.1 eV, is highest (1.45) at the upper end of that range. Within 1.5 eV of the Fermi level it is lowest (0.41) at the lower end of that range.", "The remaining notes are on the crystal's structure and ground state.", "DFT often gives a metal weak moments that the real one lacks, so this one's may not be real."]}, "run_times": {"this_property": ["Our DFT code, r²SCAN single point with density of states, 3 runs (20 atoms, 648-point k-mesh for the density of states, spin-polarised): from 3.0 min to 6.3 min (both of those: 150 k-points) on 16 vCPUs (AMD EPYC), summing to 14 min."]}}